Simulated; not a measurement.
{"formula": "Ni7Pt", "space_group": "Fm-3m", "property": "magnetocrystalline anisotropy and orbital moments", "method": {"name": "r²SCAN with spin–orbit coupling, by second variation with a local stand-in for r²SCAN's exchange–correlation kernel in the spins' response", "program": "dft", "known_error": "We haven't tested its orbital moments against measurements."}, "notes": ["Orbital moments are means over a site's atoms, within atomic spheres, in second variation, and positive where parallel to the atom's spin.", "The finest k-mesh has 432 points, with 61 empty bands and a smearing of 0.1 eV.", "An element's sites are numbered as they come in the structure.", "The remaining notes are on the crystal's structure and ground state.", "r²SCAN can give a metal moments that are too large, or that the real one lacks, and can choose the wrong order."], "values": {"anisotropy_constant_MJ_per_m3": null, "spin_magnetisation_T": 0.71, "orbital_moments_μB": {"spins along a": {"Ni1": 0.06, "Ni2": 0.04, "Pt": 0.065}}}, "structure": {"cell": {"a": 7.119}, "sites": [["Ni", "4a", 0, 0, 0], ["Ni", "24d", 0, 0.25, 0.25], ["Pt", "4b", 0.5, 0.5, 0.5]], "relaxed_in": "r²SCAN", "starting_structure": "a calculated one from the Alexandria database"}, "ground_state": {"method": "r²SCAN", "program": "dft", "energy_above_hull_meV_per_atom": 10, "magnetic_order": "ferromagnetic"}, "notes_on_the_results": {"notes": ["Spin–orbit coupling is added to the collinear state by second variation. In r²SCAN the spin moments within atomic spheres are Ni1 0.92, Ni2 0.79, Pt 0.30 μB.", "The crystal and its order are cubic, so to second order in the coupling no direction is favoured. The fourth-order constant that is left isn't calculated. In a metal it is usually some hundredths of a MJ/m³, but can be much more where an atom has a large orbital moment."]}, "run_times": {"this_property": ["r²SCAN single point with force-theorem magnetic anisotropy (8 atoms, 432 k-points, spin-polarised): 22 s on 4 vCPUs (AMD EPYC)."]}}